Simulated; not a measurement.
{"material": "amorphous Y₀.₆Si₀.₄O₁.₇ on SiGe", "family": "amorphous insulators on silicon, germanium and other cubic channels", "design": {"channel": "SiGe", "host": "Y", "guest": "Si", "share": 0.4, "nitrogen": 0}, "what": "one periodic stack of amorphous Y₀.₆Si₀.₄O₁.₇ and SiGe(001), with two interfaces", "formula": "Y28Ge44O96Si63", "method": "A stack is periodic, with two abrupt interfaces on SiGe(001), and has no native oxide, interlayer, hydrogen or fixed charge. The insulator has just enough extra anions to take the electrons of the faces' cut bonds. The channel is an unstrained, ordered cell of eight atoms, and not a random alloy. The insulator was melted and quenched between the faces by the learned potential PET-MAD, with every mass set to 25 u, under restraints that keep the channel whole, its back bonds free of anions, the anions apart and the film unpolarised. Then r²SCAN relaxed it for up to about eight steps at one k-point, with the channel's inner planes held, and lined up the two sides by the potentials at their atoms. The insulator's edges are medians over 6 cells of the glass alone, which PET-MAD quenched and r²SCAN relaxed. They are from PBE0 with 1/ε∞ of exact exchange, in one snapshot of PET-MAD's zero-point and 300 K vibrations. The channel's edges are HSE06's at r²SCAN's lattice, with the valence edge raised as spin–orbit coupling raises r²SCAN's. The code is our DFT code, but for the channel's lattice and spin–orbit shift and the glass's ε∞, which are VASP's.", "check_against_measurements": {"summary": "This method failed its check, against internal photoemission from one group on 12 channels and photoemission from seven groups on silicon. Between channels, a change in the insulator's conduction edge over the channel's valence edge was 0.68 eV off (root mean square), where 0.5 was allowed and predicting no change gives 0.70. A change of insulator was 0.69 eV off for electrons, against 0.64, and 0.87 for holes, against 0.92. Without silica, both were about twice as far off as predicting no change. Against internal photoemission, the conduction edges of insulators other than silica lay 0.5 eV too low on silicon, on average, and 0.5 eV too high on germanium. Barriers for holes were 0.7 eV too high on average, and Al₂O₃'s and HfO₂'s on silicon 0.9 to 2.3 eV too high. Nine of the alloy channels weren't compared, SiGe among them. The channel's gap, which the barrier for electrons subtracts, is unchecked, as are the density, the permittivity and the bonds.", "properties": {}}, "caveats": ["The potential feels no long-range field, and it sets where the ions near the interface end up, and so the interface's dipole. Melting eight pairs again in r²SCAN moved their mean barriers by up to 0.7 eV, and the standard errors leave that out.", "A stack has a gap if r²SCAN gives it over 0.3 eV at its one k-point. The others are averaged in, and the mean is unsound if they are the majority.", "By our own rule, a cell is partly crystallised if its cations' strongest Bragg peak is over half a perfect crystal's. Glassy ones have 0.15 to 0.4 of it, and some lie between.", "The hybrid's gaps of these glasses can miss those of real films by about 2 eV either way. Silica's is 9.9 eV against a measured 8.9 (Afanas'ev and Stesmans, 2000)."], "this_stack": {"electron_barrier_ev": 2.428, "hole_barrier_ev": 3.598, "r2scan_gap_at_one_k_point_ev": 0.616}, "mean_of_all_stacks": {"electron_barrier_ev": 2.466, "hole_barrier_ev": 3.56, "percent_with_a_gap": 90.0}, "partly_crystallised": false, "strongest_bragg_peak_of_the_cations": 0.186, "mean_atom_of_the_channel_faces": {"bonds_to_insulator_anions": 1.938, "bonds_to_insulator_cations": 0.0, "bonds_along_the_face": 0.0, "share_with_under_four_bonds": 0.062}, "largest_force_left_ev_angstrom": 0.063, "quench_ps": 13.8, "structure_from_learned_potential": {"lattice_angstrom": [[11.106, 0.0, 0.0], [0.0, 11.106, 0.0], [0.0, 0.0, 32.468]], "sites_fractional": [["Si", 0.0243, 0.018, 0.4291], ["Ge", 0.2403, 0.2223, 0.4236], ["Si", 0.9819, 0.4773, 0.4306], ["Ge", 0.2831, 0.7911, 0.431], ["Si", 0.4972, 0.9881, 0.4209], ["Ge", 0.7717, 0.2714, 0.431], ["Si", 0.5324, 0.52, 0.4405], ["Ge", 0.7398, 0.7282, 0.4249], ["Si", 0.1182, 0.3709, 0.3869], ["Ge", 0.3837, 0.1213, 0.3798], ["Si", 0.1239, 0.8763, 0.3861], ["Ge", 0.387, 0.6217, 0.3933], ["Si", 0.6195, 0.3798, 0.3902], ["Ge", 0.883, 0.1259, 0.3871], ["Si", 0.6245, 0.8666, 0.3823], ["Ge", 0.884, 0.6149, 0.3845], ["Si", 0.0029, 0.2499, 0.3421], ["Ge", 0.2457, 0.9986, 0.3409], ["Si", 0.0042, 0.748, 0.3434], ["Ge", 0.2487, 0.5024, 0.3466], ["Si", 0.5073, 0.2551, 0.3429], ["Ge", 0.7494, 0.0013, 0.3435], ["Si", 0.4993, 0.7435, 0.3427], ["Ge", 0.7451, 0.4983, 0.3432], ["Si", 0.1223, 0.125, 0.2993], ["Ge", 0.3778, 0.375, 0.2993], ["Si", 0.1223, 0.625, 0.2993], ["Ge", 0.3778, 0.875, 0.2993], ["Si", 0.6223, 0.125, 0.2993], ["Ge", 0.8778, 0.375, 0.2993], ["Si", 0.6223, 0.625, 0.2993], ["Ge", 0.8778, 0.875, 0.2993], ["Si", 0.0027, 0.0, 0.2565], ["Ge", 0.2472, 0.25, 0.2565], ["Si", 0.0027, 0.5, 0.2565], ["Ge", 0.2472, 0.75, 0.2565], ["Si", 0.5027, 0.0, 0.2565], ["Ge", 0.7472, 0.25, 0.2565], ["Si", 0.5027, 0.5, 0.2565], ["Ge", 0.7472, 0.75, 0.2565], ["Si", 0.1223, 0.375, 0.2138], ["Ge", 0.3778, 0.125, 0.2138], ["Si", 0.1223, 0.875, 0.2138], ["Ge", 0.3778, 0.625, 0.2138], ["Si", 0.6223, 0.375, 0.2138], ["Ge", 0.8778, 0.125, 0.2138], ["Si", 0.6223, 0.875, 0.2138], ["Ge", 0.8778, 0.625, 0.2138], ["Si", 0.0027, 0.25, 0.171], ["Ge", 0.2472, 0.0, 0.171], ["Si", 0.0027, 0.75, 0.171], ["Ge", 0.2472, 0.5, 0.171], ["Si", 0.5027, 0.25, 0.171], ["Ge", 0.7472, 0.0, 0.171], ["Si", 0.5027, 0.75, 0.171], ["Ge", 0.7472, 0.5, 0.171], ["Si", 0.1223, 0.125, 0.1283], ["Ge", 0.3778, 0.375, 0.1283], ["Si", 0.1223, 0.625, 0.1283], ["Ge", 0.3778, 0.875, 0.1283], ["Si", 0.6223, 0.125, 0.1283], ["Ge", 0.8778, 0.375, 0.1283], ["Si", 0.6223, 0.625, 0.1283], ["Ge", 0.8778, 0.875, 0.1283], ["Si", 0.999, 0.0061, 0.0848], ["Ge", 0.2453, 0.2519, 0.0832], ["Si", 0.0048, 0.5012, 0.0846], ["Ge", 0.2447, 0.7542, 0.0835], ["Si", 0.5006, 0.0038, 0.0831], ["Ge", 0.7472, 0.2488, 0.084], ["Si", 0.4993, 0.5071, 0.0877], ["Ge", 0.7415, 0.7553, 0.086], ["Si", 0.1222, 0.3823, 0.0387], ["Ge", 0.383, 0.135, 0.0387], ["Si", 0.1198, 0.8861, 0.0412], ["Ge", 0.39, 0.6383, 0.0435], ["Si", 0.6164, 0.3818, 0.0465], ["Ge", 0.8759, 0.127, 0.039], ["Si", 0.6228, 0.8797, 0.0407], ["Ge", 0.8804, 0.6343, 0.0456], ["Si", 0.0164, 0.2375, 0.9974], ["Ge", 0.2307, 0.0279, 0.9955], ["Si", 0.9738, 0.7814, 0.0032], ["Ge", 0.2815, 0.4984, 0.0006], ["Si", 0.4871, 0.2888, 0.9993], ["Ge", 0.7587, 0.9872, 0.9929], ["Si", 0.5299, 0.7359, 0.9968], ["Ge", 0.7361, 0.5186, 0.0055], ["O", 0.1938, 0.2383, 0.8004], ["Si", 0.0807, 0.2293, 0.6573], ["Y", 0.7667, 0.6987, 0.8771], ["Y", 0.0733, 0.535, 0.533], ["O", 0.6512, 0.8486, 0.8499], ["O", 0.6018, 0.4068, 0.5727], ["O", 0.3177, 0.4645, 0.8882], ["Y", 0.6393, 0.6648, 0.6716], ["Y", 0.5851, 0.6151, 0.5473], ["O", 0.2912, 0.3763, 0.7439], ["O", 0.514, 0.3131, 0.7268], ["O", 0.8609, 0.3294, 0.8803], ["O", 0.1257, 0.1539, 0.5495], ["O", 0.71, 0.0144, 0.5217], ["Si", 0.9997, 0.6729, 0.9205], ["Y", 0.0868, 0.3896, 0.7596], ["Si", 0.6388, 0.1125, 0.4955], ["O", 0.3802, 0.1541, 0.764], ["O", 0.573, 0.2379, 0.9651], ["Si", 0.0229, 0.6861, 0.7159], ["O", 0.306, 0.976, 0.7169], ["O", 0.5184, 0.2484, 0.6435], ["Y", 0.967, 0.9034, 0.7633], ["O", 0.9817, 0.632, 0.5868], ["O", 0.4352, 0.7107, 0.5252], ["O", 0.4909, 0.5979, 0.8078], ["O", 0.8034, 0.7846, 0.4686], ["O", 0.7947, 0.4944, 0.6937], ["Y", 0.8087, 0.5534, 0.7612], ["Y", 0.754, 0.2763, 0.8275], ["O", 0.4534, 0.9897, 0.8938], ["Y", 0.2533, 0.2869, 0.8667], ["O", 0.0559, 0.6799, 0.6674], ["Si", 0.5515, 0.9317, 0.6761], ["O", 0.0412, 0.7044, 0.9671], ["Y", 0.121, 0.7953, 0.602], ["Si", 0.7226, 0.9599, 0.8287], ["O", 0.0837, 0.3409, 0.8908], ["O", 0.1161, 0.3045, 0.6154], ["O", 0.2073, 0.6649, 0.5502], ["O", 0.6938, 0.1722, 0.7645], ["O", 0.0926, 0.03, 0.7361], ["O", 0.6716, 0.8807, 0.6551], ["O", 0.3935, 0.472, 0.614], ["Si", 0.2548, 0.5848, 0.9057], ["O", 0.8789, 0.3831, 0.4471], ["O", 0.3745, 0.8607, 0.8094], ["Y", 0.3943, 0.3322, 0.5201], ["O", 0.9713, 0.3494, 0.554], ["O", 0.5915, 0.6319, 0.8898], ["O", 0.1524, 0.911, 0.6618], ["Y", 0.9646, 0.5023, 0.654], ["Y", 0.5862, 0.146, 0.9074], ["Si", 0.5022, 0.3686, 0.6123], ["Si", 0.9665, 0.2635, 0.9061], ["O", 0.5351, 0.1713, 0.524], ["O", 0.1088, 0.601, 0.8965], ["Y", 0.4759, 0.7933, 0.8892], ["O", 0.3844, 0.3835, 0.984], ["O", 0.434, 0.601, 0.6813], ["Si", 0.3003, 0.7606, 0.5292], ["O", 0.8231, 0.0063, 0.7198], ["O", 0.9773, 0.976, 0.4735], ["O", 0.9768, 0.1239, 0.8948], ["Si", 0.3251, 0.0517, 0.9039], ["O", 0.8892, 0.5821, 0.9136], ["O", 0.8945, 0.8471, 0.6101], ["O", 0.2305, 0.0548, 0.8646], ["O", 0.1245, 0.7616, 0.741], ["O", 0.3109, 0.2601, 0.4687], ["O", 0.8353, 0.6102, 0.8252], ["Y", 0.7801, 0.2901, 0.5681], ["O", 0.7655, 0.7136, 0.5566], ["O", 0.1212, 0.143, 0.9845], ["O", 0.0065, 0.5447, 0.7276], ["O", 0.824, 0.3689, 0.6275], ["O", 0.5867, 0.0428, 0.7097], ["O", 0.2034, 0.1524, 0.6754], ["Si", 0.1052, 0.2881, 0.5645], ["O", 0.2899, 0.6976, 0.6305], ["O", 0.6094, 0.3158, 0.8681], ["O", 0.9506, 0.287, 0.9562], ["O", 0.2332, 0.7925, 0.4836], ["Si", 0.6516, 0.295, 0.739], ["O", 0.6962, 0.0892, 0.8483], ["O", 0.7061, 0.0238, 0.9448], ["Y", 0.0352, 0.9594, 0.8701], ["O", 0.281, 0.8862, 0.5549], ["O", 0.4168, 0.2718, 0.582], ["O", 0.3072, 0.696, 0.8783], ["Si", 0.4049, 0.6082, 0.6318], ["O", 0.047, 0.3355, 0.6895], ["Y", 0.2303, 0.7031, 0.8059], ["Y", 0.8314, 0.0097, 0.6442], ["Si", 0.73, 0.3929, 0.6649], ["Si", 0.3249, 0.2804, 0.78], ["O", 0.9169, 0.3824, 0.7948], ["Si", 0.7002, 0.0398, 0.742], ["Y", 0.4127, 0.1654, 0.6944], ["O", 0.6348, 0.6222, 0.4491], ["O", 0.347, 0.6772, 0.7523], ["Y", 0.4588, 0.5093, 0.7462], ["O", 0.5261, 0.6651, 0.6102], ["O", 0.7268, 0.2776, 0.6963], ["O", 0.1112, 0.8851, 0.8124], ["O", 0.7244, 0.1306, 0.6013], ["O", 0.6327, 0.6327, 0.989], ["O", 0.5826, 0.0637, 0.4523], ["O", 0.6691, 0.9455, 0.7796], ["Y", 0.1517, 0.9926, 0.5148], ["O", 0.8681, 0.9411, 0.8239], ["O", 0.9623, 0.7947, 0.8962], ["Y", 0.5037, 0.4775, 0.8597], ["O", 0.6037, 0.4503, 0.65], ["O", 0.0346, 0.8804, 0.5474], ["O", 0.8733, 0.8698, 0.9834], ["O", 0.498, 0.8239, 0.7037], ["O", 0.0445, 0.5441, 0.4683], ["O", 0.6307, 0.6344, 0.739], ["O", 0.3949, 0.9062, 0.4431], ["O", 0.1985, 0.3847, 0.5431], ["Y", 0.9777, 0.4849, 0.8514], ["Y", 0.2966, 0.7708, 0.6957], ["O", 0.461, 0.0055, 0.6467], ["O", 0.498, 0.4751, 0.4865], ["Y", 0.2601, 0.0103, 0.7911], ["O", 0.6779, 0.3981, 0.7728], ["O", 0.3962, 0.3451, 0.8171], ["O", 0.1308, 0.5285, 0.8088], ["O", 0.732, 0.2249, 0.4833], ["O", 0.8012, 0.6352, 0.6343], ["Y", 0.5261, 0.1107, 0.5916], ["Si", 0.1769, 0.0141, 0.6955], ["Y", 0.5214, 0.7718, 0.7762], ["O", 0.4764, 0.7915, 0.956], ["Y", 0.8535, 0.8823, 0.5198], ["O", 0.8947, 0.7421, 0.7318], ["O", 0.3662, 0.1904, 0.9109], ["O", 0.2544, 0.9854, 0.9423], ["Si", 0.8556, 0.7101, 0.5968], ["O", 0.2651, 0.5866, 0.9552], ["O", 0.9826, 0.1273, 0.6491], ["O", 0.1417, 0.101, 0.4436]]}, "structure_after_r2scan": {"lattice_angstrom": [[11.106, 0.0, 0.0], [0.0, 11.106, 0.0], [0.0, 0.0, 32.468]], "sites_fractional": [["Si", 0.0251, 0.0126, 0.4283], ["Ge", 0.2389, 0.2183, 0.4244], ["Si", 0.9822, 0.4737, 0.4287], ["Ge", 0.2805, 0.7867, 0.4299], ["Si", 0.4978, 0.9798, 0.4218], ["Ge", 0.768, 0.2755, 0.4264], ["Si", 0.5312, 0.5149, 0.4389], ["Ge", 0.7335, 0.7283, 0.4243], ["Si", 0.1194, 0.366, 0.3868], ["Ge", 0.3872, 0.1216, 0.3819], ["Si", 0.1251, 0.8742, 0.3853], ["Ge", 0.3843, 0.6193, 0.3936], ["Si", 0.6183, 0.3806, 0.3876], ["Ge", 0.8806, 0.1221, 0.3879], ["Si", 0.6214, 0.8624, 0.381], ["Ge", 0.8844, 0.6188, 0.3855], ["Si", 0.0007, 0.2468, 0.3422], ["Ge", 0.2483, 0.9993, 0.3413], ["Si", 0.0038, 0.7481, 0.3427], ["Ge", 0.2478, 0.4997, 0.3461], ["Si", 0.5058, 0.2539, 0.342], ["Ge", 0.748, 0.9991, 0.3431], ["Si", 0.4958, 0.7408, 0.3419], ["Ge", 0.7466, 0.5009, 0.3426], ["Si", 0.1223, 0.125, 0.2993], ["Ge", 0.3778, 0.375, 0.2993], ["Si", 0.1223, 0.625, 0.2993], ["Ge", 0.3778, 0.875, 0.2993], ["Si", 0.6223, 0.125, 0.2993], ["Ge", 0.8778, 0.375, 0.2993], ["Si", 0.6223, 0.625, 0.2993], ["Ge", 0.8778, 0.875, 0.2993], ["Si", 0.0027, 0.0, 0.2565], ["Ge", 0.2472, 0.25, 0.2565], ["Si", 0.0027, 0.5, 0.2565], ["Ge", 0.2472, 0.75, 0.2565], ["Si", 0.5027, 0.0, 0.2565], ["Ge", 0.7472, 0.25, 0.2565], ["Si", 0.5027, 0.5, 0.2565], ["Ge", 0.7472, 0.75, 0.2565], ["Si", 0.1223, 0.375, 0.2138], ["Ge", 0.3778, 0.125, 0.2138], ["Si", 0.1223, 0.875, 0.2138], ["Ge", 0.3778, 0.625, 0.2138], ["Si", 0.6223, 0.375, 0.2138], ["Ge", 0.8778, 0.125, 0.2138], ["Si", 0.6223, 0.875, 0.2138], ["Ge", 0.8778, 0.625, 0.2138], ["Si", 0.0027, 0.25, 0.171], ["Ge", 0.2472, 0.0, 0.171], ["Si", 0.0027, 0.75, 0.171], ["Ge", 0.2472, 0.5, 0.171], ["Si", 0.5027, 0.25, 0.171], ["Ge", 0.7472, 0.0, 0.171], ["Si", 0.5027, 0.75, 0.171], ["Ge", 0.7472, 0.5, 0.171], ["Si", 0.1223, 0.125, 0.1283], ["Ge", 0.3778, 0.375, 0.1283], ["Si", 0.1223, 0.625, 0.1283], ["Ge", 0.3778, 0.875, 0.1283], ["Si", 0.6223, 0.125, 0.1283], ["Ge", 0.8778, 0.375, 0.1283], ["Si", 0.6223, 0.625, 0.1283], ["Ge", 0.8778, 0.875, 0.1283], ["Si", 0.9979, 0.0045, 0.0846], ["Ge", 0.2445, 0.2507, 0.083], ["Si", 0.0048, 0.4991, 0.085], ["Ge", 0.2451, 0.7529, 0.0839], ["Si", 0.4996, 0.0027, 0.0833], ["Ge", 0.7475, 0.2481, 0.0846], ["Si", 0.4978, 0.5078, 0.0874], ["Ge", 0.739, 0.7557, 0.0861], ["Si", 0.1171, 0.3775, 0.0381], ["Ge", 0.3796, 0.1298, 0.0381], ["Si", 0.1176, 0.8806, 0.041], ["Ge", 0.3839, 0.6336, 0.0421], ["Si", 0.6101, 0.3733, 0.0465], ["Ge", 0.872, 0.1237, 0.0388], ["Si", 0.6184, 0.8766, 0.0401], ["Ge", 0.8837, 0.6346, 0.0462], ["Si", 0.013, 0.2303, 0.9976], ["Ge", 0.225, 0.022, 0.9963], ["Si", 0.9711, 0.7798, 0.002], ["Ge", 0.2743, 0.4901, 0.0011], ["Si", 0.48, 0.283, 0.9983], ["Ge", 0.7545, 0.9827, 0.9937], ["Si", 0.5236, 0.7333, 0.9967], ["Ge", 0.7207, 0.5297, 0.0149], ["O", 0.1745, 0.2159, 0.8002], ["Si", 0.0623, 0.2051, 0.657], ["Y", 0.7468, 0.6719, 0.8783], ["Y", 0.0645, 0.5161, 0.5322], ["O", 0.64, 0.8271, 0.8516], ["O", 0.582, 0.3819, 0.571], ["O", 0.2991, 0.4454, 0.8878], ["Y", 0.6273, 0.6376, 0.6711], ["Y", 0.5775, 0.596, 0.5473], ["O", 0.2711, 0.3522, 0.7428], ["O", 0.4959, 0.2888, 0.7264], ["O", 0.8439, 0.3064, 0.8805], ["O", 0.116, 0.1333, 0.5507], ["O", 0.7515, 0.0529, 0.5203], ["Si", 0.9844, 0.655, 0.9204], ["Y", 0.0669, 0.3648, 0.7588], ["Si", 0.6444, 0.1144, 0.4938], ["O", 0.3615, 0.1316, 0.7641], ["O", 0.5638, 0.2367, 0.9627], ["Si", 0.0034, 0.6597, 0.715], ["O", 0.2868, 0.9514, 0.7173], ["O", 0.4959, 0.2235, 0.6432], ["Y", 0.9499, 0.8781, 0.7627], ["O", 0.9695, 0.6138, 0.5847], ["O", 0.4288, 0.6942, 0.5256], ["O", 0.4731, 0.5744, 0.8069], ["O", 0.7796, 0.7969, 0.4688], ["O", 0.7736, 0.4708, 0.6915], ["Y", 0.7907, 0.5288, 0.7605], ["Y", 0.7375, 0.2547, 0.8271], ["O", 0.4404, 0.9732, 0.893], ["Y", 0.2363, 0.2671, 0.8662], ["O", 0.0398, 0.6516, 0.6668], ["Si", 0.5345, 0.9045, 0.6766], ["O", 0.0296, 0.6959, 0.9657], ["Y", 0.1095, 0.7748, 0.6009], ["Si", 0.7073, 0.9386, 0.8292], ["O", 0.0664, 0.3201, 0.8892], ["O", 0.0972, 0.2845, 0.6159], ["O", 0.1983, 0.6488, 0.5484], ["O", 0.6746, 0.1479, 0.7644], ["O", 0.0723, 0.0057, 0.7354], ["O", 0.6556, 0.8521, 0.6567], ["O", 0.3778, 0.4502, 0.612], ["Si", 0.2386, 0.5667, 0.9055], ["O", 0.8752, 0.3833, 0.4445], ["O", 0.3586, 0.8366, 0.8093], ["Y", 0.3945, 0.3227, 0.5208], ["O", 0.9564, 0.3238, 0.5531], ["O", 0.5698, 0.6116, 0.8893], ["O", 0.1355, 0.886, 0.6616], ["Y", 0.9469, 0.4754, 0.6522], ["Y", 0.5738, 0.1311, 0.9077], ["Si", 0.4856, 0.3449, 0.6114], ["Si", 0.9512, 0.243, 0.9064], ["O", 0.5406, 0.154, 0.526], ["O", 0.0921, 0.5793, 0.897], ["Y", 0.4588, 0.7762, 0.8883], ["O", 0.3768, 0.3769, 0.9834], ["O", 0.419, 0.5738, 0.6808], ["Si", 0.2939, 0.7446, 0.5287], ["O", 0.8053, 0.9813, 0.721], ["O", 0.9822, 0.9602, 0.4721], ["O", 0.9632, 0.1027, 0.896], ["Si", 0.3122, 0.0348, 0.9039], ["O", 0.8734, 0.5636, 0.9156], ["O", 0.8819, 0.8259, 0.6095], ["O", 0.2161, 0.0335, 0.8649], ["O", 0.1045, 0.7346, 0.7407], ["O", 0.3095, 0.2503, 0.4703], ["O", 0.8133, 0.5833, 0.8256], ["Y", 0.7667, 0.2498, 0.5668], ["O", 0.7546, 0.6996, 0.5545], ["O", 0.1199, 0.1392, 0.9838], ["O", 0.9838, 0.519, 0.7272], ["O", 0.8056, 0.3395, 0.6262], ["O", 0.5688, 0.0154, 0.7104], ["O", 0.1849, 0.1276, 0.6751], ["Si", 0.0918, 0.2683, 0.5645], ["O", 0.277, 0.6753, 0.6301], ["O", 0.5923, 0.2963, 0.8665], ["O", 0.9415, 0.2719, 0.9562], ["O", 0.2318, 0.7815, 0.4828], ["Si", 0.6334, 0.2703, 0.7385], ["O", 0.6807, 0.0684, 0.8483], ["O", 0.6971, 0.0179, 0.946], ["Y", 0.0175, 0.9392, 0.8693], ["O", 0.2763, 0.8692, 0.555], ["O", 0.3991, 0.2471, 0.5809], ["O", 0.2897, 0.6771, 0.8776], ["Si", 0.3912, 0.5848, 0.6313], ["O", 0.027, 0.3097, 0.6897], ["Y", 0.2121, 0.6805, 0.8054], ["Y", 0.814, 0.9831, 0.6453], ["Si", 0.712, 0.3652, 0.6634], ["Si", 0.3048, 0.2579, 0.7794], ["O", 0.8997, 0.3586, 0.7951], ["Si", 0.6818, 0.0148, 0.7428], ["Y", 0.3945, 0.1398, 0.6945], ["O", 0.6356, 0.6146, 0.4473], ["O", 0.3286, 0.6524, 0.752], ["Y", 0.4399, 0.4846, 0.7458], ["O", 0.5138, 0.6416, 0.6104], ["O", 0.7087, 0.2525, 0.696], ["O", 0.0956, 0.8628, 0.812], ["O", 0.7023, 0.0982, 0.6042], ["O", 0.6314, 0.6331, 0.9872], ["O", 0.5882, 0.0359, 0.4564], ["O", 0.6504, 0.9214, 0.7807], ["Y", 0.1493, 0.9771, 0.5148], ["O", 0.8527, 0.9226, 0.823], ["O", 0.9461, 0.7726, 0.8939], ["Y", 0.4853, 0.4569, 0.8593], ["O", 0.5858, 0.4217, 0.648], ["O", 0.0294, 0.8648, 0.5468], ["O", 0.8712, 0.8683, 0.9824], ["O", 0.4783, 0.7978, 0.704], ["O", 0.044, 0.5352, 0.4678], ["O", 0.6139, 0.6097, 0.7387], ["O", 0.3896, 0.9028, 0.4428], ["O", 0.1856, 0.3655, 0.5439], ["Y", 0.9607, 0.4627, 0.8511], ["Y", 0.2781, 0.7453, 0.6954], ["O", 0.4443, 0.9784, 0.6472], ["O", 0.4964, 0.467, 0.4847], ["Y", 0.2455, 0.9862, 0.7912], ["O", 0.6617, 0.3737, 0.772], ["O", 0.3762, 0.3253, 0.816], ["O", 0.111, 0.5065, 0.8082], ["O", 0.7047, 0.2395, 0.4762], ["O", 0.786, 0.6107, 0.631], ["Y", 0.5046, 0.0862, 0.5922], ["Si", 0.1585, 0.9894, 0.6954], ["Y", 0.5037, 0.7464, 0.7751], ["O", 0.4696, 0.7816, 0.9549], ["Y", 0.8517, 0.8808, 0.5194], ["O", 0.8753, 0.7184, 0.7301], ["O", 0.3518, 0.1743, 0.9102], ["O", 0.2469, 0.9717, 0.9438], ["Si", 0.8429, 0.6902, 0.5948], ["O", 0.2546, 0.5747, 0.9547], ["O", 0.965, 0.1029, 0.648], ["O", 0.1398, 0.0973, 0.4435]]}, "definitions": "The barrier for holes is the channel's valence edge less the insulator's, and that for electrons is the insulator's conduction edge less the channel's. By our own rule, the glass's valence edge passes over one filled level for every 20 anions, which in oxides usually puts it 0.2 to 0.7 eV under the highest, and with nitrogen can put it further. Its conduction edge passes over up to as many empty levels that are spread over fewer than ten atoms.", "run_times": ["r²SCAN and HSE06 on the channel's crystal in our DFT code (8 atoms): 40 s on 16 vCPUs (AMD EPYC).", "melt, quench and vibrations of the glass with PET-MAD, 6 runs (108 atoms): 786 to 2,354 s each on 4 vCPUs (AMD EPYC, Intel Xeon).", "r²SCAN relaxation of the glass in our DFT code, 6 runs (108 atoms): 112 to 362 s each on 16 vCPUs (AMD EPYC, Intel Xeon).", "levels of the glass in our DFT code, once with HSE06 and twice with dielectric-dependent PBE0, 6 runs (108 atoms): 221 to 355 s each on 16 vCPUs (AMD EPYC, Intel Xeon).", "melt and quench of the insulator on the channel with PET-MAD, 10 runs (231 atoms): 892 to 1,309 s each on 16 vCPUs (AMD EPYC).", "r²SCAN relaxation of the stack in our DFT code, 10 runs (231 atoms): 173 to 556 s each on 16 vCPUs (AMD EPYC, Intel Xeon)."]}